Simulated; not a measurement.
{"film": "amorphous In–Zn oxide (In:Zn = 1:3)", "defect": "one H in an oxygen vacancy", "method": "Plane-wave PAW DFT in VASP 6.6.1, with the potentials In_d, Ga_d_GW, Zn, O and H, at 450 eV, in a periodic amorphous cell of about 72 metal atoms, made self-consistent at the one k-point (¼, ¼, ¼). Each run begins with a rough one in PBEsol, which in a charged cell gives a BRMIX warning, as it starts from neutral atoms. Every run is a single point at a structure that r²SCAN relaxed in our DFT code, in a cell that a learned potential had quenched. A defect's structure is a minimum from a search about one site. It needn't be the lowest there, nor its charge the stable one. The cell has one defect for about 100 O, and a uniform background cancels any charge. Its O are matched to the perfect film's by the least movement, which also names any vacant site, and a distance from the defect is from the nearest of that site and its H. r²SCAN and LAK are meta-GGAs, and HSE06 is a screened hybrid. A shift is a core electron's binding energy, as XPS sees it, less its element's mean in the perfect cell. An initial-state shift has no hole, and is that of the depth of r²SCAN's 1s level, for the metals too. A shift with the hole comes from the cost in total energy of taking an electron from one atom's O 1s, In 3d, Ga 2p or Zn 2p shell and out of the cell, while the valence electrons relax, without spin, and the atoms and the other core electrons are held. That cost less the 1s level's depth is set against its mean over eight O, or two atoms of that metal, drawn at random from the perfect cell, and the difference is added to the initial-state shift. A defect's cell is aligned with the perfect one on the levels of the half of the atoms that lie furthest from the defect. The atoms described are any hydroxyl's O, the nearest metal to any H on metal and, where electrons are trapped, the nearby metal or pair of metals whose spheres gain most s electrons in r²SCAN. Beside an H, those must also match the metals that hold the electrons in our DFT code. If that leaves no O or no metal, the most changed one is added, which is that within 4 Å whose 1s level the defect moves most, up or down. In, Ga and Zn count as bonded to O within 2.65, 2.35 and 2.5 Å, and to H within 2.45, 2.2 and 2.25, and H to O within 1.3.", "film's_making": "The film is modelled by 7 cubic, periodic and stoichiometric cells of 153 atoms, with no surface and no hydrogen of their own. A learned potential cooled each from a melt, at 30 K/ps from 1,900 to 700 K, at no pressure. Most compositions were cooled more slowly, but those like this one then tend to crystallise. 3 more of this film's cells were dropped for beginning to crystallise. r²SCAN relaxed the cells to zero pressure, though a cube keeps a shear stress of about 1 GPa, and aged them: it put a vacancy (neutral, and +2) or a proton at each O, or a hydride beside each metal atom, relaxed, undid that and relaxed again, and kept any form that was over 0.04 eV lower with no O–O or metal–metal bond. A wider search can still find lower ones. A sputtered or ALD film isn't made so, and its structure may differ.", "known_errors": "An initial-state shift can have the wrong sign beside a defect: in our first 450 or so defects, r²SCAN's hole added 0.4 to 1.0 eV at a hydroxyl, and took 0.3 to 1.0 eV from a metal with trapped electrons, 0.2 ± 0.1 from a hydride's metal and 0.1 ± 0.2 from an O beside a vacancy. Beside a charged defect that was alone, with no free carriers, the shifts would be roughly 0.2 eV higher for each positive charge and lower for each negative one, which can be 100% of them, and that isn't added. The few drawn atoms leave the zero of the shifts with a hole unsure by about 0.04 eV, or 8% of a shift of 0.5 eV. In five defects' cells, a cutoff of 600 eV or four k-points moved r²SCAN's shifts by at most 0.01 eV, or 2% of their mean size. Between gases, such shifts were within about 5% of those of PySCF with all electrons, though each metal had only two or three gases. No larger cell was tried, and no second code has repeated a film.", "lab_check": "Against hydroxyls' measured O 1s shifts in eight crystalline hydroxides and oxyhydroxides, r²SCAN's were 14% (0.16 eV) off on average, mostly too small, which passes our bar of 25%. LAK's and HSE06's were 12% off. In amorphous InGaZnO₄, ZnGa₂O₄ and ZnAl₂O₄, seven separations of O 1s from a metal's line, less the same in that metal's own oxide, were 92% (0.23 eV) off in r²SCAN, which misses that bar, though the sources themselves scatter by 0.1 to 0.3 eV. The shifts of metal–metal bonds in GaSe and InSe had the right sign and were 33% too small, but are too few for a test. No shift at a vacancy or a hydride was checked.", "series": "XPS shifts: single H atoms in oxygen vacancies in amorphous In–Zn oxide (In:Zn = 1:3)", "cell": {"name": "cell 7, site 83", "atoms_with_no_defect": "In18 Zn54 O81", "side_Å": 12.42, "film's_density_g/cm³": 6.03}, "charge": "+1", "hydrogen_is": "H on metal", "metals_about_the_vacant_site_in_the_perfect_film": "InZn3", "atoms_within_4_Å_of_the_defect_or_described_below,_by_their_numbers_in_this_cell,_xyz_in_Å": "the vacant site: 0.03 -0.07 -0.22; H 152: 0.00 0.00 0.00; Zn 33: 1.33 0.84 0.55; In 0: -1.99 0.24 0.28; Zn 66: 0.89 0.98 -2.33; Zn 55: -0.56 -1.97 -1.96; O 138: -2.16 -1.40 -1.03; O 77: 2.17 1.50 -1.03; Zn 37: 1.73 -2.14 0.76; O 76: -1.66 2.32 0.26; O 93: -1.68 0.26 2.33; O 145: 2.45 -0.41 1.61; O 86: 0.36 -0.70 -3.09; O 135: 0.59 -2.99 -0.70; O 103: 1.18 2.03 2.13; O 129: -0.80 1.80 -2.82; O 101: 0.47 -2.40 2.32; Zn 23: -0.71 2.27 2.41; Zn 21: -0.98 -1.18 3.37; Zn 41: -1.86 2.82 -1.58; Zn 46: -1.43 0.15 -3.75; Zn 45: 2.02 0.60 3.27; Zn 52: -0.92 -3.44 1.69", "atoms": [{"line": "O 1s of atom 86", "is": "the most changed O within 4 Å", "neighbours_(and_how_many_O_each_metal_has)": "Zn at 1.92 Å (4 O), Zn at 1.94 Å (4 O), In at 2.08 Å (5 O), Zn at 2.08 Å (4 O)", "from_the_defect_Å": 2.96, "in_the_perfect_film": "Zn at 1.97 Å (4 O), Zn at 1.98 Å (4 O), Zn at 2.02 Å (4 O), In at 2.07 Å (5 O)", "moved_from_there_Å": 0.14, "initial-state_shift_in_r²SCAN_eV": 0.44, "of_which_the_change_from_the_perfect_film_eV": 0.3, "shift_with_the_hole_eV": {"r²SCAN": 0.51, "LAK": 0.5, "HSE06": 0.52}}, {"line": "Zn 2p of atom 33", "is": "the nearest metal to an H on metal", "neighbours": "O at 1.90, 1.98 and 1.98 Å; H at 1.67 Å; nearest metal Zn at 2.82 Å", "from_the_defect_Å": 1.67, "in_the_perfect_film": "O at 1.91, 1.95, 1.97 and 1.97 Å; nearest metal Zn at 2.74 Å", "moved_from_there_Å": 0.17, "initial-state_shift_in_r²SCAN_eV": 0.45, "of_which_the_change_from_the_perfect_film_eV": 0.73, "shift_with_the_hole_eV": {"r²SCAN": 0.17, "LAK": 0.07, "HSE06": 0.17}}], "other_atoms_within_4_Å": {"columns": "the atom (and its neighbours), its distance from the defect in Å, its initial-state shift in r²SCAN, and the change in that from the perfect film, in eV", "rows": ["In 0 (4 O and 1 H, was 5 O) 2.02 0.12 0.45", "Zn 66 (4 O) 2.51 0.10 0.30", "Zn 55 (4 O) 2.64 0.48 0.51", "O 138 (In2Zn2) 2.68 0.13 0.28", "O 77 (Zn4) 2.79 0.04 0.25", "Zn 37 (4 O) 2.85 0.52 0.13", "O 76 (InZn3) 2.86 -0.04 0.20", "O 93 (InZn3) 2.88 0.42 -0.03", "O 145 (InZn3) 2.96 0.00 0.02", "O 135 (Zn4) 3.01 0.58 0.08", "O 103 (Zn4) 3.17 0.58 -0.02", "O 129 (InZn3) 3.31 -0.14 -0.10", "O 101 (InZn3) 3.37 0.36 0.06", "Zn 23 (5 O) 3.39 0.31 -0.04", "Zn 21 (4 O) 3.70 0.65 0.12", "Zn 41 (4 O) 3.71 -0.28 0.05", "Zn 46 (4 O) 3.82 0.11 0.12", "Zn 45 (4 O) 3.89 -0.01 0.01", "Zn 52 (3 O) 3.94 1.04 0.12"]}, "initial-state_shifts_in_r²SCAN_of_the_cell's_80_O": {"mean_change_from_the_perfect_film_of_the_10_within_4_Å_eV": 0.11, "greatest_eV": {"here": 0.58, "at_the_same_sites_in_the_perfect_film": 0.6}, "number_over_+0.8_eV": {"here": 0, "at_the_same_sites_in_the_perfect_film": 0}}, "rough_addition_to_the_shifts_beside_the_defect_if_it_were_alone,_with_no_background_or_free_carriers,_as_a_point_charge_in_the_film's_calculated_static_permittivity_eV": 0.2, "mean_seconds_for_one_hole_on_16_vCPUs,_with_the_last_two_starting_from_r²SCAN's_orbitals": {"the start in PBEsol": 206, "r²SCAN": 396, "LAK": 639, "HSE06": 2419}, "run_times": ["r²SCAN ground state, with core levels and field gradients, in VASP, 2 runs (153 atoms): 355 to 595 s each on 16 vCPUs (AMD EPYC, Intel Xeon).", "single points with a core hole in r²SCAN, then LAK, then HSE06, in VASP, 2 runs (153 atoms): 3,525 to 3,801 s each on 16 vCPUs (AMD EPYC, Intel Xeon).", "LAK ground state, with core levels and field gradients, in VASP (153 atoms): 782 s on 16 vCPUs (Intel Xeon).", "HSE06 ground state, with core levels and field gradients, in VASP (153 atoms): 2,180 s on 16 vCPUs (AMD EPYC)."]}